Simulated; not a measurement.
{"formula": "CoFeS2", "space_group": "Aem2", "property": "a calculation that gave no result", "of": {"calculation": "spin-polarised G₀W₀", "settings": {"start": "r²SCAN"}}, "method": {"name": "spin-polarised G₀W₀, for the crystal as relaxed in r²SCAN+rVV10", "program": "VASP 6.6.1"}, "notes": ["The remaining notes are on the crystal's structure and ground state.", "r²SCAN's large moments can open a gap in a chalcogenide or pnictide of Fe, Co or Ni that is really a metal, as FeSe is, though a real gap may also be over twice as wide.", "r²SCAN+rVV10 can choose the wrong magnetic order, or give one to a crystal that really has none."], "structure": {"cell": {"a": 3.65, "b": 7.683, "c": 10.077}, "sites": [["Co", "4a", 0, 0, 0], ["Fe", "4c", 0.4898, 0.25, 0.0198], ["S", "4b", 0.5, 0, 0.1389], ["S", "4c", 0.017, 0.25, 0.3834]], "relaxed_in": "r²SCAN+rVV10", "starting_structure": "a calculated one from the Alexandria database"}, "ground_state": {"method": "r²SCAN+rVV10", "program": "our DFT code", "energy_above_hull_meV_per_atom": 65, "magnetic_order": "antiferromagnetic"}, "notes_on_the_results": {"notes": ["In so large a cell the basis's effect is found with parallel spins, and with those r²SCAN+U left no gap.", "The remaining notes are on the crystal's structure and ground state.", "The crystal's relaxation began in space group P-4m2 with 4 atoms in the primitive cell, and didn't keep that symmetry."]}, "run_times": {"this_calculation": ["VASP, G₀W₀@r²SCAN quasiparticle energies with their ground state, 2 runs (16 atoms, 736 bands, 100 eV screening cutoff, spin-polarised): 11 min (4 k-points) and 24 min (2×2×2 k-mesh) on 16 vCPUs (Intel Xeon).", "VASP, ground state for G₀W₀, unfinished, 2 runs (8 atoms, 2 k-points): 4.8 to 10 min each on 16 vCPUs.", "Together these used 13 vCPU-hours."]}}